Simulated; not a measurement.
{"formula": "CoAl", "space_group": "Pm-3m", "property": "relaxed structure and ground state", "method": {"name": "PBE+D3", "program": "dft", "in_general": "The crystal is relaxed with density functional theory in a plane-wave PAW code, using PBE+D3, with spin. That is PBE, a GGA functional, with the D3(BJ) correction for dispersion forces. DFT starts from a learned potential's guess (PET-MAD or PET-OMat) where that lies near the starting structure, and from the starting structure too where the guess goes far. A few collinear magnetic orders are tried wherever a moment survives, and the relaxation keeps the starting symmetry unless such an order lowers it. All this is at 0 K, for perfectly ordered crystals, without zero-point energy, spin–orbit coupling or a Hubbard U."}, "values": {"volume_Å3_per_atom": 11.2, "density_g_per_cm3": 6.37, "formation_energy_eV_per_atom": -0.65, "band_gap_eV": 0.0, "magnetic_order": "none"}, "structure": {"cell": {"a": 2.819}, "sites": [["Co", "1a", 0, 0, 0], ["Al", "1b", 0.5, 0.5, 0.5]], "relaxed_in": "PBE+D3", "starting_structure": "a calculated one from the Open Quantum Materials Database", "before_relaxation": {"space_group": "Pm-3m", "cell": {"a": 2.82}, "sites": [["Co", "1a", 0, 0, 0], ["Al", "1b", 0.5, 0.5, 0.5]]}}, "notes_on_the_results": {"notes": ["Relaxed CoAl: space group Pm-3m, 2 atoms in the primitive cell, 11.20 Å³ per atom, 6.37 g/cm³", "Neighbours: Co has 8 Al at 2.44 Å and 6 Co at 2.82 Å. Al has 8 Co at 2.44 Å and 6 Al at 2.82 Å.", "Formation energy: −0.650 eV per atom, from ferromagnetic hcp Co (space group P6_3/mmc) and fcc Al (space group Fm-3m).", "Magnetism: no moments. No lower state came from starting with parallel or opposed spins.", "Band gap (PBE+D3): none, so it is a metal. The density of states at the Fermi level, averaged over about 0.1 eV, is 0.34 per eV per atom."]}, "run_times": {"this_calculation": ["PBE+D3 single point, 10 runs: from 3 s (2 atoms, 500 k-points, spin-polarised) to 6 s (4 atoms, 1,458 k-points, spin-polarised, light settings) on 4 vCPUs (AMD EPYC), summing to 40 s.", "PBE+D3 relaxation, 2 runs (2 atoms): 6 s (4,000 k-points, 6 steps) and 7 s (9,826 k-points, 5 steps) on 4 vCPUs (AMD EPYC).", "PBE+D3 single point with band energies (2 atoms, 2,048 k-points, bands at 338 k-points): 4 s on 4 vCPUs (AMD EPYC).", "s-dftd3, D3 dispersion energies at several volumes (2 atoms): 1 s on 4 vCPUs (AMD EPYC).", "Together these used 3.9 vCPU-minutes."]}}